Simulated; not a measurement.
{"material": "amorphous SiO₂/largely crystalline HfO₂ with an oxide layer of 50% Mg and 50% Ti", "family": "dipole layers between amorphous silica and largely crystalline hafnia", "design": {"dopant": "Mg", "codopant": "Ti", "share": 50}, "added_cations_1e14_per_cm2": {"Mg": 3.63, "Ti": 3.63}, "method": "Learned potentials made this structure. NEP89 quenched the two films, and PET-MAD relaxed them, and then, with every mass set to 25 u, melted the middle of the stack at 5000 K, held it at 3200 K for 4.5 ps, cooled it to 1400 K in 9 ps and then to 100 K, and relaxed it. r²SCAN at 500 eV (PAW, Γ point, dipole correction) then relaxed it for up to 12 steps, towards 0.12 eV/Å. Atoms tagged 0 stayed where the potentials put them, and those tagged 2 moved as one body. The undoped stacks' and crystalline oxides' values were calculated beforehand in the DFT code, with the same PAW files. A threshold shift is the vacuum step of a blank, which is the same stack with a layer of HfO₂, less this stack's.", "check_against_measurements": "This method missed its check: for six elements, differences between mean shifts were 0.32 V off, where 0.25 was allowed and predicting no change gives 0.44. That supports a large change's direction, and not its size. The other quantities are unchecked. Measured with Ti alone, in other stacks: about +0.25 V for 1 nm of its oxide (Maeng et al., Applied Physics Letters 96, 082905, 2010).", "limits": "There is no silicon channel, gate metal or fixed charge, and the layer was put at the interface by hand. The potentials have no explicit long-range electrostatics. PET-MAD's energies favour large dipoles more than r²SCAN's do, so it probably exaggerates differences between layers. The slab's free faces can set its gap. The melt's height is fixed by an assumed volume for each oxide, which the added thickness mostly repeats.", "note": "This is one small glass. Its step scatters from glass to glass by 0.6 to 1.2 V, depending on the layer, so only the mean of many is a prediction. A state's shares are as the DFT code divides it among the atoms, and another division would give other shares.", "zero_of_the_shifts": "The blank only adds HfO₂ to HfO₂, which should shift nothing, yet its vacuum step lies 0.26 ± 0.05 V from that of the stack with no layer, for an unknown cause. So the zero of these shifts is unsure by about that much, and those from the blank were mostly more negative than the measured ones. This layer's mean shift is negative from the blank and positive from the stack with no layer, so the calculation doesn't show which way it moves a threshold.", "threshold_shift_of_all_cells_V": {"mean": -0.203, "standard_error": 0.084, "cells": 128, "mean_from_the_stack_with_no_layer": 0.062}, "r2SCAN": {"vacuum_step_hafnia_less_silica_eV": -1.431, "slab_gap_eV": 3.441, "highest_filled_state_shares": {"O": 0.94, "Si": 0.0, "Hf": 0.05, "Mg": 0.0, "Ti": 0.0}, "lowest_empty_state_shares": {"O": 0.2, "Si": 0.01, "Hf": 0.03, "Mg": 0.0, "Ti": 0.76}, "threshold_shift_V": -0.43, "largest_force_left_eV_per_angstrom": 0.098, "dopants": {"Mg": {"effective_coordination_number": 3.95, "oxygen_bond_angstrom": 1.994, "share_of_its_oxygens_on_Si": 0.64, "share_of_its_oxygens_on_Hf": 0.43}, "Ti": {"effective_coordination_number": 4.26, "oxygen_bond_angstrom": 1.868, "share_of_its_oxygens_on_Si": 0.38, "share_of_its_oxygens_on_Hf": 0.56}}, "Si_O_Si_bridges": 40, "oxygens_on_one_Si": 16, "O_O_bonds": 0}, "structure_from_the_learned_potentials": {"cell_angstrom": [10.5, 10.5, 28.0], "elements": "O O O O Si O Si O O O O O Si O O Si Si Si O Si Si O O O Si O Si O O Si O O O Si O O O O O Si Si O O Si O O O O O Si Si O O O O O O Si Si O Si O O O Si Si O O Si O O Si O Hf Hf O O O O O O O O O O O O Hf O O Hf Hf O O O Hf Hf O O Hf O Hf Hf O Hf Hf Hf Hf O O Hf O Hf O O O O O O O O O O Hf O O O O Hf Hf Hf Hf O O O O Hf O Hf O O Hf O O O Mg Mg O O O O O Mg Ti Ti Mg O O O O O Ti Ti O", "tags": "01001111001000010100011011110001001000001110110010001011111100011010110121211222221112211222122211121112112111222212111121112122211212222221211111111111111111111111", "positions_angstrom": [[7.958, 3.794, 7.394], [6.162, 8.699, 9.88], [5.118, 6.359, 5.094], [9.864, 5.05, 5.843], [2.909, 9.685, 9.32], [0.862, 2.854, 9.555], [3.425, 4.649, 10.52], [5.157, 0.326, 11.241], [9.252, 0.925, 7.546], [0.346, 1.408, 5.412], [5.014, 5.319, 10.607], [6.62, 9.999, 7.408], [1.799, 3.466, 8.356], [5.679, 4.941, 7.183], [5.818, 0.955, 5.235], [10.19, 5.837, 14.011], [1.825, 1.175, 6.09], [6.55, 10.117, 10.845], [1.164, 7.209, 6.301], [4.845, 2.131, 5.786], [5.746, 4.946, 5.55], [6.306, 3.421, 9.452], [5.859, 3.441, 12.223], [1.703, 10.051, 6.096], [0.84, 1.424, 10.366], [1.613, 7.73, 12.31], [8.288, 6.174, 11.584], [7.784, 4.725, 11.055], [5.318, 7.782, 7.424], [0.31, 5.913, 6.875], [3.46, 8.271, 5.749], [3.291, 3.661, 11.758], [8.858, 8.914, 8.574], [5.643, 9.071, 8.357], [3.1, 8.469, 10.387], [2.117, 8.838, 8.174], [7.311, 4.863, 5.085], [4.976, 3.59, 5.034], [1.847, 2.175, 7.378], [2.095, 8.552, 6.576], [9.615, 7.573, 9.152], [8.865, 5.626, 14.959], [10.115, 0.464, 9.916], [9.296, 1.217, 5.916], [9.615, 6.089, 12.495], [3.201, 3.908, 9.072], [4.357, 10.012, 8.675], [9.771, 6.56, 7.9], [8.591, 6.988, 10.226], [6.4, 3.652, 7.867], [5.002, 7.804, 5.824], [8.697, 2.614, 5.34], [0.538, 7.727, 9.914], [8.28, 0.032, 5.366], [8.854, 0.602, 15.199], [8.334, 2.94, 14.297], [2.454, 5.946, 10.516], [8.922, 0.044, 8.903], [7.713, 1.74, 15.244], [0.509, 4.412, 14.006], [6.719, 10.214, 5.771], [3.318, 1.574, 5.512], [5.481, 2.404, 7.296], [0.824, 1.817, 11.942], [9.726, 9.772, 14.94], [8.514, 4.124, 5.898], [2.176, 0.495, 9.947], [6.064, 8.851, 5.146], [6.281, 4.175, 10.875], [6.96, 9.597, 12.313], [1.253, 4.799, 7.607], [1.878, 7.432, 10.783], [6.253, 2.431, 21.142], [3.509, 9.334, 18.857], [7.718, 2.429, 22.535], [10.249, 1.346, 18.218], [0.56, 7.066, 14.591], [1.0, 5.931, 21.146], [1.0, 9.436, 21.142], [1.003, 2.434, 21.152], [8.976, 9.444, 20.945], [3.764, 7.685, 22.901], [4.908, 9.539, 17.402], [9.939, 7.234, 17.292], [7.461, 5.465, 17.141], [6.57, 4.177, 22.964], [3.727, 9.446, 20.946], [8.081, 7.513, 16.626], [0.089, 9.95, 13.582], [3.762, 4.183, 22.912], [5.14, 7.68, 21.436], [7.722, 5.928, 22.534], [2.204, 2.651, 17.172], [1.325, 7.684, 22.954], [8.978, 2.432, 20.953], [5.134, 0.682, 21.434], [7.442, 5.56, 19.158], [3.04, 10.489, 13.055], [0.434, 9.601, 16.065], [10.384, 0.684, 21.437], [6.566, 7.221, 15.221], [4.609, 7.248, 15.076], [1.813, 8.989, 13.769], [6.575, 7.679, 22.96], [3.915, 5.908, 18.636], [3.571, 2.226, 18.667], [7.722, 9.433, 22.531], [1.881, 3.698, 15.494], [4.85, 0.486, 19.437], [7.524, 7.543, 18.785], [2.472, 5.931, 22.531], [6.25, 9.431, 21.146], [2.471, 2.433, 22.54], [9.01, 4.183, 22.908], [2.337, 0.471, 18.59], [1.318, 0.681, 22.964], [7.831, 2.633, 16.684], [0.687, 2.086, 15.22], [4.936, 7.796, 19.379], [3.122, 4.168, 18.957], [9.009, 0.681, 22.91], [8.775, 8.495, 14.848], [4.843, 1.876, 17.228], [8.562, 2.175, 18.601], [6.567, 0.682, 22.96], [2.426, 7.661, 18.337], [3.76, 0.684, 22.908], [1.322, 4.185, 22.966], [10.387, 7.684, 21.433], [6.615, 9.475, 18.712], [1.246, 7.251, 16.601], [10.386, 4.181, 21.44], [5.607, 4.719, 19.218], [8.977, 5.934, 20.949], [9.014, 7.685, 22.902], [3.73, 5.929, 20.948], [2.471, 9.436, 22.53], [3.727, 2.436, 20.954], [5.134, 4.178, 21.44], [7.512, 0.664, 19.199], [6.251, 5.927, 21.149], [1.196, 0.91, 16.841], [6.018, 4.267, 14.918], [7.564, 9.39, 17.046], [5.171, 9.453, 14.703], [10.185, 2.554, 13.574], [2.706, 1.951, 12.62], [4.394, 6.281, 16.782], [4.164, 5.741, 13.765], [3.362, 3.019, 14.284], [4.494, 8.139, 12.702], [8.785, 4.107, 19.128], [5.391, 7.236, 11.246], [4.773, 0.441, 16.073], [4.727, 4.077, 13.59], [7.252, 8.238, 13.687], [7.024, 6.849, 12.294], [7.591, 0.361, 9.838], [1.691, 5.365, 16.527], [2.751, 8.133, 15.34], [3.006, 0.385, 15.856], [4.818, 9.852, 12.939], [7.626, 4.401, 15.609], [6.218, 1.259, 14.973]]}, "structure_after_r2SCAN": {"cell_angstrom": [10.5, 10.5, 28.0], "elements": "O O O O Si O Si O O O O O Si O O Si Si Si O Si Si O O O Si O Si O O Si O O O Si O O O O O Si Si O O Si O O O O O Si Si O O O O O O Si Si O Si O O O Si Si O O Si O O Si O Hf Hf O O O O O O O O O O O O Hf O O Hf Hf O O O Hf Hf O O Hf O Hf Hf O Hf Hf Hf Hf O O Hf O Hf O O O O O O O O O O Hf O O O O Hf Hf Hf Hf O O O O Hf O Hf O O Hf O O O Mg Mg O O O O O Mg Ti Ti Mg O O O O O Ti Ti O", "tags": "01001111001000010100011011110001001000001110110010001011111100011010110121211222221112211222122211121112112111222212111121112122211212222221211111111111111111111111", "positions_angstrom": [[7.958, 3.794, 7.394], [6.221, 8.698, 9.846], [5.118, 6.359, 5.094], [9.864, 5.05, 5.843], [2.91, 9.68, 9.318], [0.849, 2.844, 9.54], [3.41, 4.693, 10.545], [5.251, 0.313, 11.23], [9.252, 0.925, 7.546], [0.346, 1.408, 5.412], [5.032, 5.258, 10.576], [6.62, 9.999, 7.408], [1.799, 3.466, 8.356], [5.679, 4.941, 7.183], [5.818, 0.955, 5.235], [10.101, 5.393, 13.837], [1.825, 1.175, 6.09], [6.629, 10.089, 10.838], [1.164, 7.209, 6.301], [4.845, 2.131, 5.786], [5.746, 4.946, 5.55], [6.248, 3.326, 9.422], [5.848, 3.33, 12.182], [1.703, 10.051, 6.096], [0.861, 1.393, 10.307], [1.652, 7.932, 12.458], [8.343, 5.987, 11.465], [7.787, 4.57, 10.918], [5.318, 7.782, 7.424], [0.31, 5.913, 6.875], [3.46, 8.271, 5.749], [3.303, 3.621, 11.72], [8.858, 8.914, 8.574], [5.643, 9.071, 8.357], [3.057, 8.512, 10.415], [2.117, 8.838, 8.174], [7.311, 4.863, 5.085], [4.976, 3.59, 5.034], [1.847, 2.175, 7.378], [2.095, 8.552, 6.576], [9.636, 7.569, 9.167], [8.68, 5.222, 14.647], [10.173, 0.402, 9.864], [9.296, 1.217, 5.916], [9.702, 5.773, 12.297], [3.162, 3.979, 9.089], [4.357, 10.012, 8.675], [9.771, 6.56, 7.9], [8.58, 6.903, 10.161], [6.4, 3.652, 7.867], [5.002, 7.804, 5.824], [8.697, 2.614, 5.34], [0.525, 7.716, 10.006], [8.28, 0.032, 5.366], [8.66, 0.218, 15.25], [8.194, 2.517, 14.181], [2.474, 6.005, 10.698], [8.945, 0.031, 8.889], [7.538, 1.37, 15.152], [0.385, 3.959, 13.888], [6.719, 10.214, 5.771], [3.318, 1.574, 5.512], [5.481, 2.404, 7.296], [0.859, 1.694, 11.89], [9.607, 9.502, 14.782], [8.514, 4.124, 5.898], [2.231, 0.544, 9.885], [6.064, 8.851, 5.146], [6.26, 4.069, 10.841], [7.039, 9.509, 12.286], [1.253, 4.799, 7.607], [1.864, 7.506, 10.947], [6.01, 2.052, 20.973], [3.302, 8.926, 18.692], [7.474, 2.05, 22.365], [10.019, 0.954, 18.213], [0.461, 6.526, 14.528], [0.756, 5.553, 20.976], [0.757, 9.057, 20.972], [0.759, 2.056, 20.982], [8.732, 9.066, 20.775], [3.52, 7.306, 22.731], [4.677, 9.182, 17.219], [9.843, 6.966, 17.138], [7.452, 5.142, 16.966], [6.327, 3.798, 22.795], [3.484, 9.067, 20.776], [7.981, 7.198, 16.482], [-0.013, 9.958, 13.503], [3.519, 3.804, 22.742], [4.896, 7.301, 21.266], [7.479, 5.55, 22.364], [2.039, 2.24, 17.076], [1.082, 7.305, 22.784], [8.735, 2.054, 20.783], [4.89, 0.303, 21.265], [7.293, 5.214, 18.972], [3.145, 10.465, 12.943], [0.37, 9.288, 15.854], [10.141, 0.306, 21.267], [6.471, 6.96, 15.082], [4.506, 7.035, 14.996], [1.859, 9.243, 13.956], [6.332, 7.301, 22.791], [3.72, 5.537, 18.441], [3.405, 1.826, 18.528], [7.479, 9.054, 22.361], [1.733, 3.33, 15.401], [4.635, 0.108, 19.266], [7.364, 7.197, 18.633], [2.229, 5.553, 22.361], [6.006, 9.052, 20.976], [2.227, 2.054, 22.37], [8.766, 3.805, 22.738], [2.136, 0.059, 18.436], [1.075, 0.303, 22.794], [7.641, 2.275, 16.573], [0.463, 1.755, 15.222], [4.758, 7.438, 19.21], [3.027, 3.758, 18.819], [8.766, 0.302, 22.74], [8.742, 8.172, 14.675], [4.655, 1.518, 17.049], [8.328, 1.82, 18.507], [6.324, 0.303, 22.79], [2.271, 7.249, 18.208], [3.517, 0.306, 22.738], [1.078, 3.807, 22.796], [10.144, 7.306, 21.263], [6.412, 9.098, 18.55], [1.137, 6.841, 16.398], [10.143, 3.802, 21.27], [5.474, 4.396, 19.0], [8.734, 5.556, 20.779], [8.771, 7.307, 22.732], [3.486, 5.551, 20.779], [2.228, 9.058, 22.36], [3.484, 2.058, 20.784], [4.891, 3.799, 21.27], [7.272, 0.301, 19.06], [6.008, 5.549, 20.979], [0.926, 0.584, 16.819], [5.881, 3.967, 14.855], [7.365, 9.041, 16.894], [5.004, 9.154, 14.632], [10.087, 2.079, 13.48], [2.76, 1.857, 12.433], [4.304, 5.985, 16.639], [4.115, 5.596, 13.636], [3.258, 2.823, 14.192], [4.683, 8.055, 12.489], [8.646, 3.75, 18.995], [5.564, 7.14, 11.079], [4.56, 0.102, 15.912], [4.616, 3.92, 13.494], [7.163, 8.004, 13.573], [7.094, 6.655, 12.202], [7.646, 0.373, 9.845], [1.656, 4.954, 16.506], [2.605, 7.845, 15.235], [2.749, 0.028, 15.58], [4.887, 9.748, 12.844], [7.526, 4.043, 15.443], [6.045, 0.898, 14.815]]}, "run_times": ["melt and quench of 2 cells with the learned potential PET-MAD, 64 runs (164 atoms): 3,174 to 5,339 s each on 4 vCPUs (AMD EPYC, Intel Xeon).", "r²SCAN relaxation, 128 runs (164 atoms): 105 to 850 s each on 16 vCPUs (AMD EPYC, Intel Xeon).", "HSE06 single point, 4 runs (164 atoms): 424 to 1,184 s each on 16 vCPUs (AMD EPYC, Intel Xeon)."]}